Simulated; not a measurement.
{"formula": "VCrFeGa", "space_group": "F-43m", "property": "magnetic ground state among collinear orders", "method": {"name": "r²SCAN", "program": "dft", "known_error": "On metals of V to Ni other than oxides and halides in our tests, it told rightly whether a magnet has a net moment or is an antiferromagnet in 82 of 96, made strong magnets' net moments 14% too large on average, and gave moments to 13 of 22 that have no magnetic order. Its competing phases and elements may have used any of our builds. Put on one zero, their energies agreed within 0.13 meV per atom in nine of ten, but about one magnetic run in fifty ended in another state."}, "notes": ["The moments are spins alone, and a site's is that within a sphere whose radius is about 0.4 of its atom's shortest bond.", "Moments that are too large can reverse the polarisation's sign, as they do in iron.", "r²SCAN puts the magnetic metals Cr, Fe and Co too low in energy beside many of their compounds, so one that has been made can seem unstable, most of all where that element is among its competing phases.", "In our tests r²SCAN made most magnetic metals' net moments too large, a few by over half. A weak moment can be several times too large, and even a large one may not be real."], "caution": "Some of these results are doubtful; see the notes after them.", "values": {"magnetic_order": "ferrimagnetic", "kind_of_order_is_decided_in_this_method": true, "net_moment_μB_per_formula_unit": 3.66, "magnetisation_T": 0.81, "site_moments_μB": {"V": -1.44, "Cr": 2.75, "Fe": 2.49, "Ga": -0.04}, "spin_polarisation_at_fermi_level_percent": -3, "list_of_orders": [{"order": "the ground state's order (spins opposed in all of the Cr–V pairs at 2.57 Å and none of the Cr–Fe pairs at 2.97 Å)", "energy_meV_per_magnetic_atom": 0}, {"order": "spins opposed in 2/3 of the Cr–Fe pairs at 2.97 Å (no moment on V)", "energy_meV_per_magnetic_atom": 151}, {"order": "spins opposed in 1/3 of the Cr–Fe pairs at 2.97 Å (no moment on V, 2.1 μB on Cr and 1.7 μB on Fe)", "energy_meV_per_magnetic_atom": 184}]}, "structure": {"cell": {"a": 5.939}, "sites": [["V", "4a", 0, 0, 0], ["Cr", "4c", 0.25, 0.25, 0.25], ["Fe", "4d", 0.75, 0.75, 0.75], ["Ga", "4b", 0.5, 0.5, 0.5]], "relaxed_in": "r²SCAN", "starting_structure": "a calculated one from the Open Quantum Materials Database"}, "ground_state": {"method": "r²SCAN", "program": "dft", "energy_above_hull_meV_per_atom": 64}, "notes_on_the_results": {"notes": ["By their coarse meshes of k-points, the list's energies can be several meV off.", "The polarisation is averaged over about 0.1 eV, and is negative since it favours the minority spin.", "Spins are opposed in all of the Cr–V pairs at 2.57 Å and in all of the Fe–V pairs at 2.57 Å.", "This is the lowest state found from 21 collinear starts. The list's distances and energies, per V or Cr or Fe atom, are from rougher runs with fewer k-points, on one structure close to the final one. With the two compared states relaxed and with the full k-points, this state lies 14.1 meV per V or Cr or Fe atom below the state that a start with parallel spins led to. Some spins of a parallel start turned over by themselves, so there is no relaxed parallel state to compare with."]}}